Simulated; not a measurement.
{"formula": "ScFe4Al", "space_group": "F-43m", "property": "surface energy and work function", "of": {"face": "(1 0 0)", "terminations": ["Sc, with 2 Fe at 0.86 Å beneath it as cut", "2 Fe, with Al at 0.86 Å beneath it as cut"]}, "method": {"name": "r²SCAN on a slab", "program": "dft", "known_error": "In our r²SCAN tests on four faces of Fe and Ni, work functions were 0.25 to 1.0 eV too low, and Fe's mean surface energy matched measurement; other magnets' are untested."}, "notes": ["The slab was started in the crystal's magnetic order, and no other was tried at the face.", "The surface stress is rough: in our test on one face of a metal, it went from 0.8 to 1.9 N/m with the mesh and the thickness.", "The moments are sizes, for each element's outermost atoms, however deep those lie. Each is within a sphere whose radius is about 0.4 of its atom's shortest bond, so a change in that bond at the face changes the value by that alone.", "The cut breaks 25.1 Sc–Fe (2.86 Å), 16.8 Fe–Al (2.86 Å), 16.8 Fe–Fe (2.44 Å) and 8.4 Sc–Al (2.99 Å) bonds per nm², for the two new faces together.", "The slab's two sides differ, so its energy and stress are their means, and any pair of numbers is in the order of the terminations.", "The slab is bare and stoichiometric. A learned potential (PET-OMat) chose its cut and starting positions, from which r²SCAN relaxed it, with its middle held. A reconstruction may have been missed, and no other thickness was tried.", "The remaining notes are on the crystal's structure and ground state.", "r²SCAN puts the magnetic metals Cr, Fe and Co too low in energy beside many of their compounds, so one that has been made can seem unstable, most of all where that element is among its competing phases.", "r²SCAN can give a metal moments that are too large, or that the real one lacks, and can choose the wrong order."], "values": {"mean_surface_energy_J_per_m2": 2.06, "work_function_eV": [3.25, 3.72], "mean_tensile_surface_stress_averaged_over_directions_N_per_m": 1.3, "outer_atoms_move_out_from_slab_middle_A": [{"Sc": -0.06}, {"Fe": -0.08}], "moment_within_spheres_of_topmost_atoms_μB": [{"Sc": 0.45, "Fe": 2.75}, {"Sc": 0.47, "Fe": 2.87}], "their_moment_within_spheres_in_the_crystal_μB": [{"Sc": 0.46, "Fe": 2.46}, {"Sc": 0.46, "Fe": 2.46}]}, "structure": {"cell": {"a": 6.909}, "sites": [["Sc", "4a", 0, 0, 0], ["Fe", "16e", 0.6251, 0.6251, 0.6251], ["Al", "4c", 0.25, 0.25, 0.25]], "relaxed_in": "r²SCAN", "starting_structure": "a calculated one from the Alexandria database", "slab": {"atoms": 18, "thickness_A": 10.4, "surface_cell": {"a": 4.89, "b": 4.89, "gamma": 90.0}}}, "ground_state": {"method": "r²SCAN", "program": "dft", "energy_above_hull_meV_per_atom": 68, "magnetic_order": "ferromagnetic"}, "notes_on_the_results": {"notes": ["Another cut of this face gives 2.01 J/m², as the mean of its two sides.", "Another cut of this face gives 2.12 J/m²."]}, "run_times": {"this_property": ["The learned potential PET-OMat, first guess at the structure, which DFT may not use (6 atoms): 11 s on 4 vCPUs (AMD EPYC).", "The learned potential PET-OMat, screening and relaxations of candidate slabs, 4 runs (at most 96 atoms): from 26 s (1 face) to 3.3 min (7 faces) on 16 vCPUs, summing to 4.7 min.", "r²SCAN relaxation in a fixed cell, 7 runs (spin-polarised, cell with vacuum): from 34 s (18 atoms, 64 k-points, 4 steps) to 6.1 min (60 atoms, 24 k-points, 5 steps) on 16 vCPUs (Intel Xeon), summing to 24 min.", "r²SCAN single point, 12 runs (spin-polarised): from 51 s (18 atoms, 144 k-points, cell with vacuum) to 8.4 min (60 atoms, 48 k-points, cell with vacuum) on 16 vCPUs (Intel Xeon), summing to 35 min.", "r²SCAN single point, 2 runs (6 atoms, spin-polarised): 3.8 min (2,448 k-points) and 4.2 min (2,736 k-points) on 4 vCPUs (Intel Xeon).", "Together these used 17 vCPU-hours.", "These runs were for 7 cuts of its faces together."]}}